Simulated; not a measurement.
{"formula": "Cs2AgNpO6", "space_group": "I4/mmm", "property": "band gap", "method": {"name": "HSE06, without phonons or spin–orbit coupling, but for the values that name the coupling", "program": "dft", "known_error": "In our three tests on gaps that end in an empty f level, HSE06 without spin–orbit coupling lay 0 to 1.1 eV above the measured optical gap."}, "notes": ["The change that spin–orbit coupling makes to the gap is from HSE06 made self-consistent with it.", "Coordinates of k are in the reciprocal axes of the conventional cell."], "caution": "Some of these results are doubtful; see the notes after them.", "values": {"band_gap_eV": 1.76, "gap_type": "direct", "valence_top_at": "Γ", "conduction_bottom_at": "Γ", "least_direct_gap_eV": 1.76, "band_gap_with_spin_orbit_eV": 1.77, "least_direct_gap_with_spin_orbit_eV": 1.77}, "structure": {"cell": {"a": 5.786, "c": 10.704}, "sites": [["Cs", "4d", 0, 0.5, 0.25], ["Ag", "2a", 0, 0, 0], ["Np", "2b", 0, 0, 0.5], ["O", "4e", 0, 0, 0.3268], ["O", "8h", 0.2451, 0.2451, 0]], "relaxed_in": "r²SCAN", "starting_structure": "a calculated one from the Alexandria database"}, "ground_state": {"method": "r²SCAN", "program": "dft", "energy_above_hull_meV_per_atom": 67, "band_gap_eV": 0.85, "band_gap_with_spin_orbit_eV": 0.81, "magnetic_order": "none"}, "notes_on_the_results": {"notes": ["The conduction bands are as low at the zone-boundary point k = (0, 0, 1), to within 0.01 eV."]}, "run_times": {"this_property": ["HSE06 single point with band energies, 2 runs (10 atoms): 28 s (3×3×3 k-mesh, bands at 2 k-points) and 2.1 min (75 k-points, bands at 4 k-points) on 16 vCPUs (Intel Xeon).", "HSE06+SOC single point with band energies (10 atoms, 3×3×3 k-mesh, bands at 2 k-points): 1.7 min on 16 vCPUs (Intel Xeon).", "Together these used 68 vCPU-minutes."]}}